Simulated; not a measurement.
{"formula": "Cu2Au3Zn3", "space_group": "P-62m", "property": "Mössbauer parameters", "of": {"nucleus": "197Au"}, "method": {"name": "r²SCAN", "program": "dft", "known_error": "Those of linear gold(I) were 11 to 38% too small, and those of square-planar gold(III) up to 1.9 mm/s off, most of all where the measured one is near zero."}, "notes": ["Spin–orbit coupling is left out, which can move the gradients at and beside Au. In our tests it moved some heavy elements' by next to nothing, and Bi's in Bi₂Se₃ by over half."], "values": {"sites": {"Au": {"isomer_shift_mm_per_s": null, "quadrupole_splitting_mm_per_s": 2.09, "Vzz_1e21_V_per_m2": 18.7, "asymmetry": 0.58, "Vzz_axis": "at right angles to c"}}}, "structure": {"cell": {"a": 7.035, "c": 2.852}, "sites": [["Cu", "2c", "1/3", "2/3", 0], ["Au", "3g", 0.3483, 0, 0.5], ["Zn", "3f", 0.7149, 0, 0]], "relaxed_in": "r²SCAN", "starting_structure": "a calculated one from the Alexandria database"}, "ground_state": {"method": "r²SCAN", "program": "dft", "energy_above_hull_meV_per_atom": 38, "magnetic_order": "none"}, "notes_on_the_results": {"notes": ["The parameters are for atoms at rest. Velocities are for the γ ray of 77.3 keV. The splitting has the sign of eQVzz, for the ground level's tabulated quadrupole moment Q of +547 mb (Stone, IAEA, INDC(NDS)-0833, 2021).", "At Au the isomer shift comes out as +1.99 mm/s.", "By Löwdin's projections in the DFT code, Au's d orbitals hold 9.77 electrons, and dxy + dx²−y² − (dxz + dyz)/2 − dz² is −0.03, with z along the axis of Vzz. These counts move charge from anions to cations, so they compare only between sites with like neighbours, and to about 0.03 electron. A positive imbalance makes Vzz more positive, but uneven p orbitals, which aren't counted, often outweigh it.", "The isomer shift is against a source in Pt, from the density at the nucleus by a straight line that is fitted to the measured shifts of 12 sites. It misses those by nearly a fifth of their range, so the shift isn't given as a value."]}, "run_times": {"this_property": ["r²SCAN single point with electric field gradients (8 atoms, 4,176 k-points): 69 s on 4 vCPUs (Intel Xeon).", "r²SCAN single point with electric field gradients on a coarser k-mesh as a check (8 atoms, 1,782 k-points): 40 s on 4 vCPUs (Intel Xeon).", "r²SCAN single point (8 atoms, 833 k-points): 33 s on 4 vCPUs (AMD EPYC).", "Together these used 9.5 vCPU-minutes."]}}